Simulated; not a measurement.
{"formula": "Ca2As2O7", "space_group": "P-1", "property": "spin–orbit splittings at the band edges", "method": {"name": "r²SCAN with spin–orbit coupling", "program": "dft", "known_error": "In our tests on 11 semiconductors with no atom heavier than tellurium, r²SCAN's split-off energies were typically 5% under the measured ones (in Carrier and Wei, arXiv:cond-mat/0403409), while its gaps are usually too narrow, and its spin splittings have had only one test against measurement (Sakano et al., arXiv:1205.3005)."}, "notes": ["The bands, and so the gap, were made self-consistent with spin–orbit coupling, with no atom moved.", "The crystal has an inversion, which with time reversal keeps every level twofold, so no band's spins are split.", "Coordinates of k are in the reciprocal axes of the conventional cell.", "The remaining notes are on the crystal's structure and ground state.", "The gap in r²SCAN is typically 20 to 30% too narrow, by our tests."], "values": {"r²SCAN_gap_without_the_coupling_eV": 4.31, "r²SCAN_gap_with_the_coupling_eV": 4.31, "valence_top_at": "near k = (−0.13, 0.21, 0.38)", "conduction_bottom_at": "Γ", "valence_spin_splitting_meV": 0, "valence_spin_splitting_coefficient_α_eV_Å": 0, "conduction_spin_splitting_meV": 0, "conduction_spin_splitting_coefficient_α_eV_Å": 0}, "structure": {"cell": {"a": 6.636, "b": 6.97, "c": 6.996, "alpha": 85.73, "beta": 63.06, "gamma": 82.4}, "sites": [["Ca", "2i", 0.2352, 0.4444, 0.241], ["Ca", "2i", 0.2445, 0.8441, 0.8423], ["As", "2i", 0.2319, 0.9373, 0.3537], ["As", "2i", 0.2975, 0.3376, 0.7416], ["O", "2i", 0.05, 0.9134, 0.6272], ["O", "2i", 0.1475, 0.1819, 0.9319], ["O", "2i", 0.16, 0.4487, 0.6063], ["O", "2i", 0.2495, 0.7773, 0.1807], ["O", "2i", 0.3603, 0.5085, 0.8614], ["O", "2i", 0.3781, 0.1281, 0.2586], ["O", "2i", 0.4539, 0.7911, 0.4351]], "relaxed_in": "r²SCAN", "starting_structure": "a guess, made by putting other elements into another crystal's structure, and relaxing or resizing it with learned potentials"}, "ground_state": {"method": "r²SCAN", "program": "dft", "energy_above_hull_meV_per_atom": 0, "magnetic_order": "none"}, "notes_on_the_results": {"notes": ["Without the coupling, neither edge is a threefold level that lies clear of the other bands, so no split-off energy is given."]}, "run_times": {"this_property": ["r²SCAN+SOC single point with band energies (22 atoms, 36 k-points, with a search for the band edges over many further k-points): 27 s on 16 vCPUs (AMD EPYC)."]}}